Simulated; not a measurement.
{"formula": "As2O3", "space_group": "P2_1/c", "property": "band gap", "method": {"name": "HSE06, without phonons or spin–orbit coupling, but for the values that name the coupling", "program": "dft"}, "notes": ["HSE06's band edges were sought on its k-mesh, at points where the ground state's bands lie at or near their edges, and where its own levels pointed to a narrower gap. So a place that symmetry doesn't fix is usually taken from those bands, and is only rough.", "Coordinates of k are in the reciprocal axes of the conventional cell."], "values": {"band_gap_eV": 5.02, "gap_type": "indirect", "valence_top_at": "near k = (0.08, 0, 0.09)", "conduction_bottom_at": "near k = (0.37, 0, −0.62)", "least_direct_gap_eV": 5.23, "least_direct_gap_at": "near k = (0.37, 0, −0.62)", "band_gap_with_spin_orbit_eV": 5.01}, "measured": ["Measured: band gap 4.0 eV (monoclinic)."], "structure": {"cell": {"a": 4.525, "b": 12.844, "c": 6.68, "beta": 127.92}, "sites": [["As", "4e", 0.1551, 0.1481, 0.1493], ["As", "4e", 0.2852, 0.099, 0.7413], ["O", "4e", -0.0006, 0.5997, 0.6564], ["O", "4e", 0.1408, 0.2176, 0.5678], ["O", "4e", 0.3129, 0.6399, 0.4491]], "relaxed_in": "r²SCAN+rVV10", "starting_structure": "a measured one from the Crystallography Open Database"}, "ground_state": {"method": "r²SCAN+rVV10", "program": "dft", "energy_above_hull_meV_per_atom": 0, "band_gap_eV": 4.2, "magnetic_order": "none"}, "notes_on_the_results": {"notes": ["The gap with spin–orbit coupling is HSE06's, less the 0.01 eV that the coupling takes from the gap in r²SCAN on this structure."], "on_the_method": {"known_error": "In our tests on crystals other than halides to which it gave 4 to 6 eV, HSE06 missed 14 measured band gaps by 0.4 eV on average, nearly always too narrow, and 28 edges of absorption by as much, either way."}}, "run_times": {"this_property": ["HSE06 single point with band energies (20 atoms, 16 k-points, bands at 9 k-points): 31 s on 16 vCPUs (AMD EPYC).", "r²SCAN single point (20 atoms, 30 k-points): 7 s on 4 vCPUs (AMD EPYC).", "r²SCAN single point (20 atoms, 120 k-points): 7 s on 16 vCPUs (AMD EPYC).", "r²SCAN single point with band energies, 3 runs (20 atoms, 30 k-points): from 7 s (bands at 45 k-points) to 24 s (bands at 55 k-points) on 16 vCPUs, summing to 42 s.", "r²SCAN+SOC single point with band energies (20 atoms, 30 k-points, with a search for the band edges over many further k-points): 18 s on 16 vCPUs (AMD EPYC).", "Together these used 27 vCPU-minutes.", "Of these, the runs added for a study of the band edges with spin–orbit coupling (methods run: r²SCAN, r²SCAN+SOC) used 18 vCPU-minutes.", "A calculation may also rest on runs that weren't added for it."]}}